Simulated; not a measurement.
{"formula": "Ba6RhAg2", "space_group": "P2_1/c", "property": "electric field gradients and quadrupole couplings", "method": {"name": "r²SCAN", "program": "dft", "known_error": "In our tests on 74 crystals, 83 quadrupole couplings of various elements lay typically 10% from the measured ones, and within 25% four times in five, though small ones can be far off."}, "notes": ["The gradients are for atoms at rest. Vzz is the tensor's principal value of largest size. A coupling is the size of eQVzz/h, for the isotope's tabulated quadrupole moment Q (Stone, IAEA, INDC(NDS)-0833, 2021). A site's number counts its element's sites in the structure's order."], "caution": "Some of these results are doubtful; see the notes after them.", "values": {"sites": {"Ba1": {"Vzz_1e21_V_per_m2": -4.2, "asymmetry": 0.22, "Vzz_axis": "at 74° to its shortest bond (to Rh)", "isotope": "137Ba", "quadrupole_coupling_size_MHz": 24.0, "highest_NQR_line_MHz": 12.1}, "Ba2": {"Vzz_1e21_V_per_m2": 4.56, "asymmetry": 0.95, "Vzz_axis": "at 77° to its shortest bond (to Rh)", "isotope": "137Ba", "quadrupole_coupling_size_MHz": 26.0, "highest_NQR_line_MHz": 14.8}, "Ba3": {"Vzz_1e21_V_per_m2": 1.85, "asymmetry": 0.67, "Vzz_axis": "at 86° to its shortest bond (to Rh)", "isotope": "137Ba", "quadrupole_coupling_size_MHz": 10.6, "highest_NQR_line_MHz": 5.66}, "Rh": {"Vzz_1e21_V_per_m2": 0.95, "asymmetry": 0.62}, "Ag": {"Vzz_1e21_V_per_m2": 3.54, "asymmetry": 0.79}}}, "structure": {"cell": {"a": 7.893, "b": 8.816, "c": 13.756, "beta": 122.64}, "sites": [["Ba", "4e", 0.1015, 0.0413, 0.2419], ["Ba", "4e", 0.2272, 0.6968, 0.0665], ["Ba", "4e", 0.3779, 0.1686, 0.0617], ["Rh", "2a", 0, 0, 0], ["Ag", "4e", 0.3057, 0.1112, 0.7551]], "relaxed_in": "r²SCAN", "starting_structure": "a calculated one from the Open Quantum Materials Database"}, "ground_state": {"method": "r²SCAN", "program": "dft", "energy_above_hull_meV_per_atom": 5, "magnetic_order": "none"}, "notes_on_the_results": {"notes": ["At Rh and Ag, a coarser mesh of k-points may change the gradient by up to a quarter, or by 0.04 × 10²¹ V/m² where it is small.", "Where the asymmetry is near 1, Vzz's sign and axis say little.", "The remaining notes are on the crystal's structure and ground state.", "No moments are counted, by the atomic spheres and the net moment, but the run that gives the ground state's energy is spin-polarised, which the real crystal may not be. Its spin density's absolute value adds up to 0.13 μB per atom. Other results here may be for a state without spin."]}, "run_times": {"this_property": ["r²SCAN single point with electric field gradients, 2 runs (18 atoms): 37 s (120 k-points) and 87 s (252 k-points) on 16 vCPUs (AMD EPYC)."]}}